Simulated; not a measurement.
{"material": "Co₂Si on GaP(001)", "family": "semiconductors under one contact", "design": {"semiconductor": "GaP", "face": "(001)", "contact": "Co2Si"}, "name": "Co₂Si on GaP(001)", "semiconductor": "GaP", "semiconductor_face": "(001)", "contact": "Co2Si", "contact_structure": "Co₂Si type", "contact_space_group": "Pnma", "spin": "collinear, started from parallel moments", "terminating_element": null, "segregated_element": null, "method": "Periodic cells of alternating semiconductor and contact, each with two interfaces and its own orientation of the contact, which takes the strain. The learned potential PET-MAD chose each cell's endings and arrangement. Our DFT code then relaxed all but the semiconductor's middle in r²SCAN (PAW, 480 eV). A barrier joins r²SCAN's Fermi level to the bulk's HSE06 band edges through the electrostatic potential in that middle, with spin–orbit coupling in the valence edge. It and the interface energy are means of the cell's two interfaces. The interface energy is against the bulk semiconductor and the strained contact, whose strain energy is r²SCAN's, at the chemical potentials given, which are in the middle of any range that is left free, and against the pure element for any added atoms. What any stress in that crystal adds to their difference is taken out. The comparison with measurements doesn't test that strain energy. The interface energy with no reservoir has each cell at the potentials that favour it least, of those that the two crystals allow. A relaxation has settled once its forces are under 0.12 eV/Å and the next step promises under 0.03 eV, or once they are under 0.35 eV/Å and two steps have gained under 0.03 eV.", "check_against_measurements": {"summary": "The calculated electron barriers were compared with 84 published values, for cleanly laid metals and a few silicides on 16 semiconductors, and their difference between two semiconductors under one contact was 0.42 eV off (root mean square), or 0.38 eV without two partly finished cases. Diamond, SiC, GaN and ZnO were then set aside, as their barriers had been 0.6 to 1.2 eV off in separate checks of changing the contact, and on the other eleven it was 0.30 eV off, against 0.58 eV for predicting none, with barriers that were 0.16 eV too low on average, and nearly 0.4 eV on ZnS, ZnTe and CdTe. The difference between two contacts on one III–V crystal was worse than predicting none, and so was that between two nitrides or other such compounds on Si or Ge. On Ge, counting a later comparison, six of the seven contacts that were calculated under 0.35 eV measure 0.49 to 0.60. The ordered alloys, InAs, GaSb, AlSb, AlP, BP, BAs, BeTe, CdSe, the polar faces of CdS, compound contacts on any of these but Si and Ge, hole barriers, interface energies and the effect of changing the face are unchecked.", "properties": {"electron barrier": {"bar": "missed, with an error in a change of 0.42 eV, against a bar of 0.40 and 1.50 for predicting no change, once two partly finished cases are counted", "least_change_taken_as_resolved": "0.45 eV"}}, "failed": {"a barrier's change between two contacts on one III–V crystal": "an error in a change of 0.22 eV, against a bar of 0.40 and 0.17 for predicting no change", "a barrier's change between two nitrides or other such compounds on Si or Ge": "an error in a change of 0.36 eV, against a bar of 0.40 and 0.26 for predicting no change"}}, "notes": ["with one cell, the barrier is that of the arrangement found, and another search could give a different one", "every interface is clean and at 0 K; the search lets the outer 3 to 4 Å of each crystal mix, which for a reactive metal can take up most or all of the contact, as that may be only 11 Å thick", "the search is short and can miss the lowest arrangement, and the barriers have no image lowering or band bending", "the k-mesh is shifted to leave out the zone's centre, so states at a band's very edge aren't sampled; a negative barrier means that the Fermi level lies in the band, and its size is rough", "VASP supplied the band edges' small steps from the k-mesh to the true extrema, and the spin–orbit shift"], "caution": "Some of these results are doubtful; see the notes after them.", "electron_barrier_eV": 1.36, "hole_barrier_eV": 0.87, "hse06_band_gap_eV": 2.23, "interface_energy_J_per_m2": 1.37, "interface_energy_with_no_reservoir_J_per_m2": 1.74, "values_are": "means over the cells", "cells_without_a_result": 0, "barrier_standard_error_eV": 0.14, "barrier_standard_error_is": "from the 0.14 eV by which such a contact's cells usually scatter", "chemical_potentials_against_the_elements_eV": {"Ga": -0.53, "P": -0.53, "Co": -0.25, "Si": -0.5}, "cells": [{"contact_face": "(001)", "contact_strains_percent": [1.9, -5.4], "area_angstrom2": 104.0, "formula": "Co100Ga56P63Si48", "electron_barrier_eV": 1.36, "hole_barrier_eV": 0.87, "interface_energy_J_per_m2": 1.37, "rough_electron_barriers_at_the_semiconductors_upper_and_lower_faces_from_the_field_in_its_middle_eV": null, "k_mesh": [4, 2, 1], "largest_force_eV_per_angstrom": 0.082, "relaxation_settled": true, "thickest_mixed_layer_angstrom": 0.6, "contact_atoms": 148, "contact_atoms_over_3.6_angstrom_from_the_semiconductors": 93, "structure_from_the_learned_potential": {"lattice_angstrom": [[3.854, 7.707, 0.0], [-11.561, 3.854, 0.0], [-1.914, -0.996, 37.539]], "species": ["Co", "Co", "Co", "Co", "Co", "Co", "Si", "Si", "Si", "Si", "Si", "Si", "Co", "Co", "Co", "Co", "Co", "Co", "Co", "Co", "Co", "Co", "Co", "Co", "Si", "Si", "Si", "Si", "Si", "Si", "Co", "Co", "Co", "Co", "Co", "P", "P", "Co", "P", "P", "Co", "Co", "P", "P", "P", "Ga", "Ga", "Ga", "Ga", "Ga", "Ga", "Ga", "P", "P", "P", "P", "P", "P", "P", "Ga", "Ga", "Ga", "Ga", "Ga", "Ga", "Ga", "P", "P", "P", "P", "P", "P", "P", "Ga", "Ga", "Ga", "Ga", "Ga", "Ga", "Ga", "P", "P", "P", "P", "P", "P", "P", "Ga", "Ga", "Ga", "Ga", "Ga", "Ga", "Ga", "P", "P", "P", "P", "P", "P", "P", "Ga", "Ga", "Ga", "Ga", "Ga", "Ga", "Ga", "P", "P", "P", "P", "P", "P", "P", "Ga", "Ga", "Ga", "Ga", "Ga", "Ga", "Ga", "P", "P", "P", "P", "P", "P", "P", "Ga", "Ga", "Ga", "Ga", "Ga", "Ga", "Ga", "P", "P", "P", "P", "P", "P", "P", "Ga", "Ga", "Ga", "Ga", "Ga", "Ga", "Ga", "P", "Co", "P", "P", "P", "P", "P", "Co", "Co", "P", "Co", "Co", "Co", "Co", "Co", "Co", "Si", "Si", "Si", "Si", "Si", "Si", "Co", "Co", "Co", "Co", "Co", "Co", "Co", "Co", "Co", "Co", "Co", "Si", "Si", "Si", "Si", "Si", "Si", "Co", "Co", "Co", "Co", "Co", "Co", "Co", "Co", "Co", "Co", "Co", "Co", "Si", "Si", "Si", "Si", "Si", "Si", "Co", "Co", "Co", "Co", "Co", "Co", "Co", "Co", "Co", "Co", "Co", "Co", "Si", "Si", "Si", "Si", "Si", "Si", "Co", "Co", "Co", "Co", "Co", "Co", "Co", "Co", "Co", "Co", "Co", "Co", "Si", "Si", "Si", "Si", "Si", "Si", "Co", "Co", "Co", "Co", "Co", "Co", "Co", "Co", "Co", "Co", "Co", "Co", "Si", "Si", "Si", "Si", "Si", "Si", "Co", "Co", "Co", "Co", "Co", "Co"], "cartesian_positions_angstrom": [[-5.333, 10.374, -14.33], [-2.748, 6.505, -14.277], [-8.562, 8.444, -14.27], [0.435, 8.438, -14.245], [-0.197, 2.659, -14.233], [-5.975, 4.572, -14.22], [-7.268, 6.427, -13.999], [-4.026, 8.366, -13.969], [-4.664, 2.592, -13.951], [-10.463, 4.506, -13.942], [1.741, 6.424, -13.9], [-1.453, 4.513, -13.878], [-6.207, 8.279, -13.217], [-1.084, 0.581, -13.131], [-9.447, 6.366, -13.124], [-3.652, 4.416, -13.095], [-6.816, 2.517, -13.077], [-0.42, 6.343, -12.991], [-4.914, 6.344, -12.78], [-7.536, 10.195, -12.734], [-8.123, 4.442, -12.726], [-1.604, 8.32, -12.698], [-2.366, 2.501, -12.654], [0.786, 4.363, -12.532], [-5.287, 10.176, -12.162], [-2.656, 6.442, -12.06], [0.596, 8.274, -12.012], [-8.539, 8.271, -12.006], [-0.194, 2.464, -11.949], [-5.88, 4.363, -11.909], [-7.254, 6.521, -11.712], [-3.954, 8.382, -11.643], [-10.356, 4.512, -11.6], [1.784, 6.468, -11.511], [-1.626, 4.58, -11.439], [-2.069, 9.487, -11.048], [-5.42, 7.028, -10.794], [-6.535, 8.928, -10.813], [-3.182, 3.154, -10.765], [0.168, 5.359, -10.688], [-4.037, 5.238, -10.675], [-7.644, 3.033, -10.638], [-8.407, 5.121, -10.567], [-7.854, 10.717, -10.56], [-0.021, 1.434, -9.889], [1.848, 5.927, -9.001], [-2.341, 5.597, -9.028], [-5.325, 9.714, -8.901], [-2.12, 2.01, -8.89], [-2.532, 9.69, -8.73], [-5.224, 5.692, -8.666], [-9.642, 5.738, -8.667], [-2.004, 7.64, -7.665], [2.007, 3.96, -7.6], [-5.689, 7.715, -7.517], [1.789, 7.751, -7.526], [-1.884, 3.87, -7.469], [-5.774, 3.815, -7.406], [-9.642, 3.798, -7.39], [-0.064, -0.003, -6.134], [0.07, 3.873, -6.15], [-7.722, 3.865, -6.069], [-7.646, 7.721, -6.165], [-0.112, 7.704, -6.163], [-3.807, 3.84, -6.089], [-3.825, 7.694, -6.117], [0.0, 1.927, -4.769], [0.0, 5.781, -4.769], [-7.708, 5.781, -4.769], [-7.708, 9.634, -4.769], [-3.854, 1.927, -4.769], [-3.854, 5.781, -4.769], [-3.854, 9.634, -4.769], [-5.781, 9.634, -3.406], [-9.634, 5.781, -3.406], [-1.927, 9.634, -3.406], [-5.781, 5.781, -3.406], [1.927, 5.781, -3.406], [-1.927, 1.927, -3.406], [-1.927, 5.781, -3.406], [-9.634, 3.854, -2.044], [1.927, 3.854, -2.044], [-5.781, 3.854, -2.044], [-5.781, 7.708, -2.044], [1.927, 7.708, -2.044], [-1.927, 3.854, -2.044], [-1.927, 7.708, -2.044], [-3.854, 7.708, -0.681], [-7.708, 3.854, -0.681], [0.0, 7.708, -0.681], [-3.854, 3.854, -0.681], [-7.708, 7.708, -0.681], [3.854, 7.708, -0.681], [0.0, 3.854, -0.681], [-3.854, 9.634, 0.681], [-7.708, 5.781, 0.681], [-3.854, 1.927, 0.681], [-3.854, 5.781, 0.681], [-7.708, 9.634, 0.681], [0.0, 1.927, 0.681], [0.0, 5.781, 0.681], [-1.927, 5.781, 2.044], [-1.927, 9.634, 2.044], [1.927, 5.781, 2.044], [-1.927, 1.927, 2.044], [-5.781, 5.781, 2.044], [-5.781, 9.634, 2.044], [-9.634, 5.781, 2.044], [-1.927, 7.708, 3.406], [-5.781, 3.854, 3.406], [1.927, 7.708, 3.406], [-1.927, 3.854, 3.406], [-5.781, 7.708, 3.406], [-9.634, 3.854, 3.406], [1.927, 3.854, 3.406], [0.0, 3.854, 4.769], [0.0, 7.708, 4.769], [-7.708, 7.708, 4.769], [3.854, 7.708, 4.769], [-3.854, 3.854, 4.769], [-3.854, 7.708, 4.769], [-7.708, 3.854, 4.769], [0.022, 5.778, 6.155], [-3.855, 1.934, 6.174], [-7.633, 9.633, 6.073], [-0.086, 1.941, 6.09], [-3.845, 5.782, 6.139], [-3.913, 9.603, 6.157], [-7.663, 5.785, 6.146], [-9.705, 5.813, 7.35], [2.053, 5.876, 7.415], [-1.975, 9.576, 7.477], [-1.945, 5.8, 7.512], [-5.707, 5.854, 7.574], [-1.937, 1.875, 7.591], [-5.825, 9.592, 7.596], [-9.455, 7.749, 8.615], [-5.995, 3.859, 8.766], [-9.907, 3.915, 8.738], [-1.808, 7.663, 8.889], [-1.735, 3.851, 8.931], [1.977, 7.668, 8.948], [-5.739, 7.698, 9.134], [-8.0, 4.465, 9.804], [0.308, 4.547, 9.92], [-3.638, 8.006, 10.317], [0.118, 6.986, 10.283], [-7.946, 7.079, 10.283], [-0.002, 0.025, 10.46], [-5.091, 3.12, 10.758], [-2.789, 3.748, 10.862], [-5.88, 7.554, 11.635], [-4.907, 5.557, 11.769], [-7.194, 9.523, 11.764], [1.145, 3.429, 11.789], [-2.066, 1.756, 11.793], [-7.839, 3.452, 11.904], [-9.013, 5.504, 11.902], [-2.713, 9.275, 12.071], [-1.558, 7.357, 12.284], [-2.778, 5.533, 12.329], [0.496, 7.909, 12.576], [-8.5, 7.948, 12.603], [-0.112, 1.934, 12.653], [-5.295, 9.758, 12.827], [-5.952, 3.937, 12.859], [-7.239, 6.087, 13.163], [1.674, 6.082, 13.148], [-10.449, 4.054, 13.197], [-1.459, 4.023, 13.216], [-4.05, 7.945, 13.246], [-4.734, 2.051, 13.32], [0.707, 4.132, 13.814], [-5.006, 6.045, 13.841], [-7.643, 9.884, 13.884], [-2.487, 2.15, 13.894], [-8.253, 4.111, 13.938], [-0.715, 6.132, 14.031], [-3.76, 4.074, 14.299], [-9.56, 6.056, 14.285], [-6.359, 7.95, 14.301], [2.654, 7.934, 14.296], [-3.085, 9.829, 14.406], [-2.773, 5.959, 15.04], [0.454, 7.867, 15.053], [-0.184, 2.111, 15.076], [-8.53, 7.894, 15.084], [-5.305, 9.798, 15.151], [-5.924, 4.003, 15.179], [1.723, 5.877, 15.402], [-7.218, 5.862, 15.421], [-1.421, 3.987, 15.434], [-10.435, 3.944, 15.442], [-4.05, 7.763, 15.47], [-4.57, 2.035, 15.516], [-7.259, 9.364, 16.306], [-1.491, 7.437, 16.228], [1.087, 3.592, 16.285], [-7.885, 3.576, 16.332], [-4.687, 5.51, 16.322], [-2.106, 1.664, 16.321], [-5.966, 7.358, 16.596], [-0.18, 5.459, 16.586], [-9.156, 5.441, 16.568], [-2.716, 9.266, 16.619], [-3.349, 3.535, 16.612], [3.028, 7.36, 16.572], [-4.916, 9.213, 17.405], [0.857, 7.296, 17.373], [-8.134, 7.29, 17.374], [-5.543, 3.432, 17.428], [-2.34, 5.378, 17.39], [0.223, 1.512, 17.376], [-3.624, 7.291, 17.843], [2.146, 5.366, 17.815], [-6.836, 5.362, 17.833], [-4.266, 1.504, 17.86], [-1.063, 3.44, 17.838], [-10.05, 3.438, 17.832], [-7.23, 9.284, 18.614], [-1.441, 7.349, 18.587], [1.119, 3.505, 18.608], [-7.867, 3.507, 18.644], [-4.653, 5.428, 18.632], [-2.09, 1.582, 18.64], [-5.965, 7.441, 18.908], [-0.195, 5.511, 18.917], [-9.179, 5.513, 18.897], [-2.754, 9.367, 18.924], [-3.393, 3.587, 18.933], [3.019, 7.444, 18.895], [-5.295, 9.726, 19.803], [0.486, 7.796, 19.808], [-8.506, 7.796, 19.783], [-5.932, 3.949, 19.822], [-2.716, 5.88, 19.811], [-0.154, 2.024, 19.8], [-4.03, 7.882, 20.101], [1.748, 5.951, 20.072], [-7.242, 5.952, 20.075], [-4.669, 2.105, 20.114], [-1.463, 4.034, 20.127], [-10.454, 4.03, 20.076], [-7.641, 9.879, 20.85], [-1.845, 7.952, 20.883], [0.714, 4.103, 20.876], [-8.277, 4.097, 20.888], [-5.06, 6.023, 20.88], [-2.492, 2.17, 20.902], [-6.343, 7.953, 21.304], [-0.567, 6.026, 21.347], [-9.575, 6.02, 21.303], [-3.128, 9.88, 21.327], [-3.763, 4.102, 21.344], [2.642, 7.948, 21.319], [-5.294, 9.806, 22.116], [0.47, 7.888, 22.134], [-8.544, 7.88, 22.087], [-5.951, 4.02, 22.147], [-2.724, 5.945, 22.147], [-0.184, 2.092, 22.126], [-4.004, 7.803, 22.422], [1.764, 5.876, 22.4], [-7.218, 5.87, 22.384], [-4.632, 2.039, 22.437], [-1.434, 3.943, 22.467], [-10.434, 3.936, 22.398]]}, "structure_relaxed_in_r2scan": {"lattice_angstrom": [[3.854, 7.707, 0.0], [-11.561, 3.854, 0.0], [-1.925, -0.938, 37.658]], "species": ["Co", "Co", "Co", "Co", "Co", "Co", "Si", "Si", "Si", "Si", "Si", "Si", "Co", "Co", "Co", "Co", "Co", "Co", "Co", "Co", "Co", "Co", "Co", "Co", "Si", "Si", "Si", "Si", "Si", "Si", "Co", "Co", "Co", "Co", "Co", "P", "P", "Co", "P", "P", "Co", "Co", "P", "P", "P", "Ga", "Ga", "Ga", "Ga", "Ga", "Ga", "Ga", "P", "P", "P", "P", "P", "P", "P", "Ga", "Ga", "Ga", "Ga", "Ga", "Ga", "Ga", "P", "P", "P", "P", "P", "P", "P", "Ga", "Ga", "Ga", "Ga", "Ga", "Ga", "Ga", "P", "P", "P", "P", "P", "P", "P", "Ga", "Ga", "Ga", "Ga", "Ga", "Ga", "Ga", "P", "P", "P", "P", "P", "P", "P", "Ga", "Ga", "Ga", "Ga", "Ga", "Ga", "Ga", "P", "P", "P", "P", "P", "P", "P", "Ga", "Ga", "Ga", "Ga", "Ga", "Ga", "Ga", "P", "P", "P", "P", "P", "P", "P", "Ga", "Ga", "Ga", "Ga", "Ga", "Ga", "Ga", "P", "P", "P", "P", "P", "P", "P", "Ga", "Ga", "Ga", "Ga", "Ga", "Ga", "Ga", "P", "Co", "P", "P", "P", "P", "P", "Co", "Co", "P", "Co", "Co", "Co", "Co", "Co", "Co", "Si", "Si", "Si", "Si", "Si", "Si", "Co", "Co", "Co", "Co", "Co", "Co", "Co", "Co", "Co", "Co", "Co", "Si", "Si", "Si", "Si", "Si", "Si", "Co", "Co", "Co", "Co", "Co", "Co", "Co", "Co", "Co", "Co", "Co", "Co", "Si", "Si", "Si", "Si", "Si", "Si", "Co", "Co", "Co", "Co", "Co", "Co", "Co", "Co", "Co", "Co", "Co", "Co", "Si", "Si", "Si", "Si", "Si", "Si", "Co", "Co", "Co", "Co", "Co", "Co", "Co", "Co", "Co", "Co", "Co", "Co", "Si", "Si", "Si", "Si", "Si", "Si", "Co", "Co", "Co", "Co", "Co", "Co", "Co", "Co", "Co", "Co", "Co", "Co", "Si", "Si", "Si", "Si", "Si", "Si", "Co", "Co", "Co", "Co", "Co", "Co"], "cartesian_positions_angstrom": [[-5.332, 10.316, -14.408], [-2.755, 6.443, -14.325], [-8.56, 8.38, -14.317], [0.428, 8.375, -14.293], [-0.217, 2.591, -14.275], [-5.967, 4.497, -14.248], [-7.258, 6.381, -14.039], [-4.034, 8.311, -14.002], [-4.654, 2.551, -14.041], [-10.451, 4.457, -13.946], [1.743, 6.384, -13.915], [-1.444, 4.481, -13.897], [-6.227, 8.252, -13.225], [-1.08, 0.541, -13.094], [-9.478, 6.333, -13.086], [-3.659, 4.375, -13.059], [-6.832, 2.471, -13.07], [-0.434, 6.338, -12.948], [-4.947, 6.303, -12.825], [-7.564, 10.161, -12.783], [-8.113, 4.438, -12.803], [-1.634, 8.299, -12.773], [-2.326, 2.501, -12.711], [0.761, 4.356, -12.6], [-5.263, 10.126, -12.242], [-2.686, 6.405, -12.084], [0.6, 8.273, -12.036], [-8.565, 8.278, -12.017], [-0.117, 2.398, -11.973], [-5.942, 4.376, -11.867], [-7.302, 6.525, -11.714], [-3.973, 8.307, -11.629], [-10.302, 4.353, -11.542], [1.757, 6.441, -11.466], [-1.648, 4.576, -11.398], [-2.12, 9.367, -11.008], [-5.484, 7.002, -10.805], [-6.501, 8.969, -10.783], [-3.197, 3.13, -10.786], [0.119, 5.394, -10.709], [-4.056, 5.227, -10.666], [-7.653, 3.01, -10.69], [-8.387, 5.088, -10.568], [-7.896, 10.7, -10.532], [0.019, 1.469, -9.893], [1.852, 5.943, -8.991], [-2.321, 5.618, -9.04], [-5.24, 9.734, -8.863], [-2.095, 2.01, -8.899], [-2.54, 9.714, -8.721], [-5.197, 5.712, -8.659], [-9.609, 5.766, -8.663], [-2.001, 7.648, -7.658], [2.003, 3.98, -7.585], [-5.698, 7.737, -7.514], [1.792, 7.768, -7.52], [-1.88, 3.879, -7.481], [-5.763, 3.835, -7.41], [-9.646, 3.817, -7.388], [-0.07, -0.001, -6.139], [0.062, 3.875, -6.154], [-7.713, 3.868, -6.075], [-7.647, 7.726, -6.162], [-0.111, 7.701, -6.165], [-3.798, 3.839, -6.097], [-3.822, 7.691, -6.119], [0.0, 1.927, -4.769], [0.0, 5.781, -4.769], [-7.708, 5.781, -4.769], [-7.708, 9.634, -4.769], [-3.854, 1.927, -4.769], [-3.854, 5.781, -4.769], [-3.854, 9.634, -4.769], [-5.781, 9.634, -3.406], [-9.634, 5.781, -3.406], [-1.927, 9.634, -3.406], [-5.781, 5.781, -3.406], [1.927, 5.781, -3.406], [-1.927, 1.927, -3.406], [-1.927, 5.781, -3.406], [-9.634, 3.854, -2.044], [1.927, 3.854, -2.044], [-5.781, 3.854, -2.044], [-5.781, 7.708, -2.044], [1.927, 7.708, -2.044], [-1.927, 3.854, -2.044], [-1.927, 7.708, -2.044], [-3.854, 7.708, -0.681], [-7.708, 3.854, -0.681], [0.0, 7.708, -0.681], [-3.854, 3.854, -0.681], [-7.708, 7.708, -0.681], [3.854, 7.708, -0.681], [0.0, 3.854, -0.681], [-3.854, 9.634, 0.681], [-7.708, 5.781, 0.681], [-3.854, 1.927, 0.681], [-3.854, 5.781, 0.681], [-7.708, 9.634, 0.681], [0.0, 1.927, 0.681], [0.0, 5.781, 0.681], [-1.927, 5.781, 2.044], [-1.927, 9.634, 2.044], [1.927, 5.781, 2.044], [-1.927, 1.927, 2.044], [-5.781, 5.781, 2.044], [-5.781, 9.634, 2.044], [-9.634, 5.781, 2.044], [-1.927, 7.708, 3.406], [-5.781, 3.854, 3.406], [1.927, 7.708, 3.406], [-1.927, 3.854, 3.406], [-5.781, 7.708, 3.406], [-9.634, 3.854, 3.406], [1.927, 3.854, 3.406], [0.0, 3.854, 4.769], [0.0, 7.708, 4.769], [-7.708, 7.708, 4.769], [3.854, 7.708, 4.769], [-3.854, 3.854, 4.769], [-3.854, 7.708, 4.769], [-7.708, 3.854, 4.769], [0.027, 5.778, 6.149], [-3.846, 1.933, 6.163], [-7.636, 9.639, 6.067], [-0.084, 1.941, 6.088], [-3.842, 5.783, 6.127], [-3.91, 9.609, 6.141], [-7.669, 5.785, 6.142], [-9.706, 5.821, 7.354], [2.051, 5.883, 7.411], [-1.972, 9.575, 7.446], [-1.939, 5.784, 7.496], [-5.706, 5.856, 7.554], [-1.931, 1.887, 7.586], [-5.823, 9.607, 7.575], [-9.456, 7.763, 8.618], [-5.982, 3.85, 8.738], [-9.895, 3.924, 8.741], [-1.816, 7.667, 8.848], [-1.73, 3.845, 8.93], [2.005, 7.686, 8.944], [-5.736, 7.715, 9.076], [-7.967, 4.497, 9.78], [0.306, 4.576, 9.915], [-3.643, 8.013, 10.28], [0.116, 7.03, 10.23], [-7.889, 7.081, 10.239], [0.021, 0.066, 10.491], [-5.102, 3.074, 10.74], [-2.795, 3.728, 10.86], [-5.854, 7.527, 11.654], [-4.907, 5.528, 11.752], [-7.182, 9.5, 11.737], [1.156, 3.404, 11.753], [-2.075, 1.739, 11.784], [-7.803, 3.4, 11.876], [-8.995, 5.464, 11.858], [-2.673, 9.239, 12.066], [-1.568, 7.283, 12.245], [-2.779, 5.493, 12.325], [0.479, 7.886, 12.549], [-8.486, 7.918, 12.56], [-0.093, 1.895, 12.566], [-5.287, 9.749, 12.807], [-5.944, 3.919, 12.849], [-7.234, 6.068, 13.141], [1.668, 6.075, 13.16], [-10.444, 4.03, 13.205], [-1.456, 3.991, 13.217], [-4.036, 7.93, 13.256], [-4.757, 2.024, 13.364], [0.724, 4.115, 13.83], [-4.976, 6.01, 13.873], [-7.64, 9.858, 13.904], [-2.493, 2.112, 13.913], [-8.23, 4.09, 13.934], [-0.692, 6.099, 14.022], [-3.755, 4.036, 14.27], [-9.552, 6.029, 14.224], [-6.342, 7.92, 14.249], [2.652, 7.917, 14.234], [-3.086, 9.806, 14.395], [-2.764, 5.952, 15.058], [0.432, 7.847, 15.063], [-0.192, 2.108, 15.063], [-8.546, 7.892, 15.067], [-5.326, 9.802, 15.144], [-5.937, 3.992, 15.182], [1.728, 5.891, 15.439], [-7.216, 5.875, 15.428], [-1.417, 3.998, 15.457], [-10.426, 3.97, 15.461], [-4.044, 7.777, 15.485], [-4.594, 2.023, 15.552], [-7.272, 9.356, 16.281], [-1.488, 7.417, 16.238], [1.081, 3.586, 16.251], [-7.896, 3.567, 16.322], [-4.689, 5.497, 16.303], [-2.113, 1.654, 16.299], [-5.964, 7.358, 16.613], [-0.17, 5.453, 16.63], [-9.152, 5.444, 16.594], [-2.716, 9.259, 16.646], [-3.348, 3.532, 16.642], [3.033, 7.372, 16.588], [-4.924, 9.215, 17.456], [0.847, 7.308, 17.443], [-8.145, 7.298, 17.428], [-5.555, 3.442, 17.487], [-2.35, 5.385, 17.455], [0.216, 1.522, 17.434], [-3.636, 7.294, 17.848], [2.137, 5.375, 17.812], [-6.848, 5.37, 17.824], [-4.27, 1.519, 17.874], [-1.071, 3.446, 17.833], [-10.054, 3.443, 17.827], [-7.227, 9.287, 18.633], [-1.442, 7.357, 18.62], [1.119, 3.51, 18.626], [-7.862, 3.51, 18.67], [-4.65, 5.431, 18.656], [-2.09, 1.587, 18.668], [-5.973, 7.431, 18.955], [-0.206, 5.501, 18.981], [-9.193, 5.505, 18.951], [-2.753, 9.36, 18.976], [-3.398, 3.581, 18.987], [3.004, 7.438, 18.943], [-5.292, 9.742, 19.827], [0.48, 7.812, 19.844], [-8.512, 7.813, 19.808], [-5.932, 3.972, 19.854], [-2.718, 5.894, 19.839], [-0.161, 2.045, 19.826], [-4.04, 7.883, 20.151], [1.729, 5.96, 20.137], [-7.263, 5.958, 20.129], [-4.681, 2.112, 20.18], [-1.481, 4.04, 20.199], [-10.475, 4.036, 20.128], [-7.649, 9.883, 20.92], [-1.852, 7.956, 20.985], [0.712, 4.102, 20.973], [-8.284, 4.096, 20.994], [-5.065, 6.027, 20.968], [-2.49, 2.174, 21.002], [-6.354, 7.952, 21.324], [-0.576, 6.022, 21.374], [-9.58, 6.021, 21.328], [-3.132, 9.886, 21.342], [-3.767, 4.104, 21.372], [2.635, 7.95, 21.344], [-5.314, 9.819, 22.167], [0.452, 7.88, 22.202], [-8.56, 7.89, 22.142], [-5.964, 4.013, 22.214], [-2.748, 5.957, 22.199], [-0.205, 2.107, 22.191], [-4.031, 7.823, 22.516], [1.758, 5.9, 22.505], [-7.221, 5.879, 22.471], [-4.621, 2.055, 22.546], [-1.442, 3.97, 22.589], [-10.459, 3.963, 22.483]]}}], "notes_on_the_results": {"why_null": "Values of rough_electron_barriers_at_the_semiconductors_upper_and_lower_faces_from_the_field_in_its_middle_eV that aren't known to be sound are left out.", "notes": ["in cell 1 the two interfaces together are rich in the semiconductor's anions, as the search could choose among a face's endings and add atoms; a real contact with fewer to draw on could have another barrier", "the search could add or remove atoms at the chemical potentials given, as if from a reservoir, and the interface energy includes what that gained; had the two crystals been their only source, with pure elements left over, the same cells would give 1.74 J/m², or less if those elements reacted in turn", "the learned potential has no spin; in r²SCAN the moments were started parallel, and some may have turned over; no other start was tried, though another order may lie lower, and the real crystal may be antiferromagnetic or nonmagnetic"]}, "run_times": ["structure search with the learned potential PET-MAD, 4 runs (253 to 304 atoms): 1,293 to 2,145 s each on 16 vCPUs (AMD EPYC).", "r²SCAN relaxation in our DFT code (267 atoms): 787 s on 60 vCPUs (AMD EPYC).", "r²SCAN single point in our DFT code (267 atoms): 3,105 s on 60 vCPUs (AMD EPYC).", "r²SCAN relaxation of the bulk contact, strained and unstrained, in our DFT code (12 atoms): 239 s on 4 vCPUs (AMD EPYC)."]}